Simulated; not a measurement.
{"formula": "Ta2OTe4Br10", "space_group": "P-1", "property": "orbital make-up of the electronic states", "method": {"name": "r²SCAN+rVV10, with Löwdin's projections of the states", "program": "our DFT code", "known_error": "In our tests on 61 crystals, our DFT code and VASP agreed within 0.05 eV on a centre and 1 point on a share nine times in ten, but another choice of orbitals often changes a share by 10 to 60% of itself, and typically moves a centre by 0.1 eV, or by 0.3 for an early metal's d and 0.7 for a metal's p."}, "notes": ["Our DFT code projects the states on free atoms' orbitals, made orthogonal by Löwdin's method, and our own script averages over energy, so counts and shares are approximate.", "A shell's centre is the mean energy of the middle 80% of its filled states, over all its element's atoms, and its marks are the means around their 10% and 90% points. Its count includes its share of the bonds, so a formally empty shell has one too.", "What a shell has below the lowest energy that is counted, as in the 2s bands of N, O and F, is left out, so its count can be short.", "Energies are from the valence-band top, and states are counted down to −12 eV, or −17 for Te 5s. A shell may have gaps between its marks, so its centre is a mean and needn't be a level. Weight in a distant band can pull a mark far out, and the centre too.", "The shares of the highest filled and the lowest empty state are means over any states that are degenerate with them. Those within 0.3 eV can differ, since a flatter band nearby can outweigh that state.", "The rest of the states lies in shells that aren't named, such as most elements' outer s, or in no orbital, as between the atoms. Most metals' empty p shells aren't projected on, so their neighbours' counts and shares take in part of that weight.", "These states are calculated without spin–orbit coupling, which would split Br 4p, Ta 5d and Te 5p."], "caution": "The crystal's structure or ground state is in some doubt; see the notes after the results.", "structure": {"cell": {"a": 6.898, "b": 8.755, "c": 9.19, "alpha": 98.13, "beta": 86.6, "gamma": 105.94}, "sites": [["Ta", "2i", 0.0093, 0.8577, 0.1329], ["O", "1a", 0, 0, 0], ["Te", "2i", 0.3222, 0.4034, 0.3386], ["Te", "2i", 0.4222, 0.6934, 0.5055], ["Br", "2i", 0.0219, 0.6595, 0.3206], ["Br", "2i", 0.1241, 0.9738, 0.6609], ["Br", "2i", 0.1628, 0.6964, 0.9409], ["Br", "2i", 0.3398, 0.3042, 0.9256], ["Br", "2i", 0.3665, 0.0219, 0.2096]], "relaxed_in": "r²SCAN+rVV10", "starting_structure": "a calculated one from the Materials Project"}, "values": {"filled_shells": {"Ta 5d": {"electrons_per_atom": 2.9, "centre_eV": -3.39, "lower_mark_eV": -5.3, "upper_mark_eV": -1.6}, "O 2p": {"electrons_per_atom": 4.7, "centre_eV": -4.7, "lower_mark_eV": -6.4, "upper_mark_eV": -1.7}, "Te 5s": {"electrons_per_atom": 1.9, "centre_eV": -10.64, "lower_mark_eV": -13.2, "upper_mark_eV": -6.2}, "Te 5p": {"electrons_per_atom": 3.6, "centre_eV": -2.32, "lower_mark_eV": -5.2, "upper_mark_eV": -0.3}, "Br 4p": {"electrons_per_atom": 5.3, "centre_eV": -1.83, "lower_mark_eV": -3.7, "upper_mark_eV": -0.5}}, "shares_within_0.3_eV_of_the_valence_band_top_percent": {"Br 4p": 51, "Te 5p": 46, "Ta 5d": 1, "the rest": 1}, "shares_within_0.3_eV_of_the_conduction_band_bottom_percent": {"Te 5p": 90, "Br 4p": 6, "Ta 5d": 2, "the rest": 1}, "shares_of_the_highest_filled_state_percent": {"Br 4p": 50, "Te 5p": 48, "Ta 5d": 1, "the rest": 1}, "shares_of_the_lowest_empty_state_percent": {"Te 5p": 92, "Br 4p": 4, "Ta 5d": 2, "O 2p": 1, "the rest": 1}}, "ground_state": {"method": "r²SCAN+rVV10", "program": "our DFT code", "energy_above_hull_meV_per_atom": 4, "magnetic_order": "none"}, "notes_on_the_results": {"notes": ["The remaining notes are on the crystal's structure and ground state.", "In our tests on crystals of molecules, so narrow a gap in r²SCAN+rVV10 was typically 25 to 40% narrower than HSE06's."]}, "run_times": {"this_property": ["Our DFT code, r²SCAN+rVV10 single point with density of states (17 atoms, 80 k-points, 378-point k-mesh for the density of states): 77 s on 16 vCPUs (AMD EPYC)."]}}